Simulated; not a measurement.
{"subject": "Segregation of Pt to the coincidence interface of Rh(111) with O-terminated α-quartz SiO2(0001)", "series": ["Guests at the coincidence interface of Rh(111) with O-terminated α-quartz SiO2(0001), in which the guest changes", "Pt at the interfaces of Rh (fcc), in which the other material or the faces that meet changes"], "method": "Plane-wave PAW r²SCAN, at a cutoff of 570 eV, with no spin–orbit coupling, zero-point energy or entropy. The periodic cell has 160 sites and one guest for every 0.81 nm² of the interface, 9.7 Å from its images. Its size is fixed, and its second interface, whose atoms are held, is 14.8 Å away across the Rh. The learned potential PET-MAD proposed forms at the interface from 41 starts. r²SCAN relaxed 7 of those forms, mostly the likeliest to be lowest. The perfect crystal, in a cell of 108 sites, was searched likewise. The starts had the guest both on sites and in holes, and an atom that it replaces goes to the perfect crystal. A guest beside a vacancy wasn't tried, and a large one may lie lower there. Nor was it tried on the sites of the SiO2 or inside that, where it may lie lower. Relaxations ran to 0.015 eV/Å, looser than the program's default, on 6 k-points with a Gaussian smearing of 0.25 eV. Each energy is a single point on 28 k-points, at a smearing of 0.15 eV, with a search for lower electronic states, extrapolated to no smearing. In those the program solves a few k-points and interpolates to the rest, which isn't its default, and the search's trials take a coarser mesh. The other cells' meshes are about as dense. The other methods are such single points on r²SCAN's lowest structures, scaled to their own volume of Rh: PBEsol (510 eV, lengths × 0.9943) and RPBE (510 eV, lengths × 1.0142). Neighbours are an element's atoms up to 1.25 times as far as its nearest. A segregation energy is a form's energy less that of the guest's lowest form in the perfect crystal, so a negative one means that the interface binds it. Whether the guest would dissolve or precipitate isn't tested.", "known_errors": "In our tests on 6 cases at interfaces, twice the area moved the lowest segregation energy by 0.04 eV on average (8% of the mean size, and at most 0.11 eV), and the change in the work of separation by 0.07 eV on average (8% of the mean size, and at most 0.18 eV). Harder searches on other potentials found a form over 0.05 eV lower, in the bulk or at the interface, in none of 20 random cases, and on the faces in 4 of 20. None of those tests had a compound wire or SiO2. ", "lab_check": "Too few measurements could be compared to pass or fail our segregation energies at interfaces. Against the only one, a loosely measured enthalpy at Al's interface with Al₂O₃, r²SCAN bound the guest too weakly, by 57% of the measured size.", "clean_interface": {"method": "r²SCAN", "surface_cells_of_wire_and_partner": [13, 4], "angle_between_their_shortest_lattice_vectors_deg": 13.9, "wire_strain_percent": 0, "partner_principal_strains_percent": [-1.5, -1.5], "wire_thickness_A": 14.8, "partner_thickness_A": 11.1, "wire_atoms_in_a_full_layer": 13, "wire_atoms_added_at_the_interface": 1, "wires_outer_layers": [{"atoms": 1, "spacing_from_the_partners_first_layer_A": -0.61}, {"atoms": 13, "spacing_from_the_partners_first_layer_A": 1.71}], "pairs_across_the_interface": {"Rh-O": {"shortest_A": 1.97, "within_2.5_A": {"pairs_per_nm2": 20.9, "mean_A": 2.13}}, "Rh-Si": {"shortest_A": 2.73, "within_3.04_A": {"pairs_per_nm2": 3.7, "mean_A": 2.9}}}, "work_of_parting_one_layer_within_the_wire_J_m2": 4.72, "found_by": "learned potentials' searches over translations and the number of the wire's atoms, with the lowest forms relaxed in r²SCAN. The orientation and termination were chosen, and the interface was kept sharp."}, "in_the_perfect_crystal": [{"form": "in place of Rh", "r²SCAN": {"site_without_the_guest": {"neighbours": "12 Rh at a mean 2.69 Å", "Voronoi_volume_A3": 13.7}, "guest_to_neighbours_A": {"Rh": [2.71, 2.71, 2.71, 2.71, 2.71, 2.71, 2.71, 2.71, 2.71, 2.71, 2.71, 2.71]}, "guest_Voronoi_volume_A3": 14.0, "largest_move_of_the_host_A": 0.02, "guest_Bader_charge_e": -0.32}}], "at_the_interface": [{"form": "in place of Rh, 0.9 Å from the plane (the roomiest site)", "such_places_per_nm2": 1.23, "r²SCAN": {"site_without_the_guest": {"neighbours": "1 O at a mean 2.27 Å and 9 Rh at a mean 2.69 Å", "Voronoi_volume_A3": 14.9}, "guest_to_neighbours_A": {"Rh": [2.66, 2.67, 2.67, 2.68, 2.68, 2.69, 2.72, 2.73, 2.74], "O": [3.04, 3.21, 3.34, 3.44, 3.76], "Si": [3.43]}, "guest_Voronoi_volume_A3": 16.3, "largest_move_of_the_host_A": 0.91, "guest_Bader_charge_e": -0.22, "segregation_energy_eV": -0.14}}, {"form": "in place of Rh, 3.0 Å from the plane", "such_places_per_nm2": 1.23, "r²SCAN": {"site_without_the_guest": {"neighbours": "12 Rh at a mean 2.68 Å", "Voronoi_volume_A3": 13.6}, "guest_to_neighbours_A": {"Rh": [2.64, 2.64, 2.65, 2.69, 2.69, 2.7, 2.7, 2.71, 2.71, 2.74, 2.75, 2.77]}, "guest_Voronoi_volume_A3": 13.9, "largest_move_of_the_host_A": 0.04, "guest_Bader_charge_e": -0.33, "segregation_energy_eV": -0.01}}, {"form": "in place of Rh, 3.0 Å from the plane", "such_places_per_nm2": 1.23, "r²SCAN": {"site_without_the_guest": {"neighbours": "12 Rh at a mean 2.69 Å", "Voronoi_volume_A3": 13.8}, "guest_to_neighbours_A": {"Rh": [2.59, 2.67, 2.68, 2.69, 2.7, 2.7, 2.72, 2.72, 2.73, 2.74, 2.76, 2.84]}, "guest_Voronoi_volume_A3": 14.1, "largest_move_of_the_host_A": 0.04, "guest_Bader_charge_e": -0.31, "segregation_energy_eV": 0.01}}, {"form": "in place of Rh, 1.1 Å from the plane", "such_places_per_nm2": 1.23, "r²SCAN": {"site_without_the_guest": {"neighbours": "10 Rh at a mean 2.63 Å and 3 O at a mean 3.00 Å", "Voronoi_volume_A3": 13.6}, "guest_to_neighbours_A": {"Rh": [2.48, 2.61, 2.65, 2.66, 2.66, 2.66, 2.67, 2.67, 2.71, 2.77], "O": [2.85, 3.0, 3.2]}, "guest_Voronoi_volume_A3": 14.0, "largest_move_of_the_host_A": 0.06, "guest_Bader_charge_e": -0.22, "segregation_energy_eV": 0.02}}, {"form": "in place of Rh, 3.1 Å from the plane", "such_places_per_nm2": 1.23, "r²SCAN": {"site_without_the_guest": {"neighbours": "12 Rh at a mean 2.67 Å", "Voronoi_volume_A3": 13.5}, "guest_to_neighbours_A": {"Rh": [2.6, 2.61, 2.67, 2.67, 2.69, 2.71, 2.71, 2.71, 2.72, 2.73, 2.73, 2.75]}, "guest_Voronoi_volume_A3": 13.8, "largest_move_of_the_host_A": 0.03, "guest_Bader_charge_e": -0.33, "segregation_energy_eV": 0.02}}, {"form": "in place of Rh, 0.9 Å from the plane", "such_places_per_nm2": 1.23, "r²SCAN": {"site_without_the_guest": {"neighbours": "1 O at a mean 2.27 Å and 9 Rh at a mean 2.69 Å", "Voronoi_volume_A3": 14.8}, "guest_to_neighbours_A": {"O": [2.39], "Rh": [2.62, 2.67, 2.67, 2.73, 2.74, 2.74, 2.74, 2.74, 2.76]}, "guest_Voronoi_volume_A3": 15.4, "largest_move_of_the_host_A": 0.11, "guest_Bader_charge_e": -0.11, "segregation_energy_eV": 0.05}}, {"form": "in place of Rh, 0.7 Å from the plane (the tightest site)", "such_places_per_nm2": 1.23, "r²SCAN": {"site_without_the_guest": {"neighbours": "2 O at a mean 2.09 Å and 9 Rh at a mean 2.76 Å", "Voronoi_volume_A3": 13.0}, "guest_to_neighbours_A": {"O": [2.17, 2.26], "Rh": [2.66, 2.69, 2.72, 2.73, 2.74, 2.76, 2.78, 2.81, 2.81]}, "guest_Voronoi_volume_A3": 13.4, "largest_move_of_the_host_A": 0.05, "guest_Bader_charge_e": 0.11, "segregation_energy_eV": 0.44}}], "lowest_form": {"segregation_energy_eV": {"r²SCAN": -0.14, "PBEsol": -0.14, "RPBE": -0.17}, "agreement": "The methods agree on the sign. In r²SCAN, PBEsol and RPBE the interface binds the guest. They span 0.03 eV, or 18% of the largest."}, "structure": {"about": "The lowest form at the interface, relaxed in r²SCAN, in Å, from the guest outwards. The interface is normal to z.", "cell": [[9.406, 2.327, 0.0], [-6.718, 6.982, 0.0], [1.248, 0.172, 25.909]], "atoms": "Pt 0.00 0.00 0.00; Rh 1.33 0.77 -2.18; Rh -0.03 -1.59 -2.14; Rh 1.34 -2.31 0.09; Rh 2.68 -0.03 -0.10; Rh -1.36 -2.31 0.06; Rh -1.39 0.76 -2.17; Rh -1.36 2.36 0.04; Rh -2.73 0.01 0.03; Rh 1.30 2.40 0.23; O -0.07 2.45 1.79; O -1.20 -2.21 2.01; O -2.68 0.06 1.99; Si -1.70 -0.91 2.83; O -0.45 -0.04 3.41; Rh 0.00 3.09 -2.10; O 1.81 -2.39 2.26; Rh 2.64 -1.57 -2.20; Rh -2.72 -1.58 -2.12; O 2.75 2.07 1.73; O 2.13 0.15 3.65; O 3.88 -0.22 1.71; Si 3.23 0.92 2.75; Si 0.76 -0.14 4.46; Rh 2.63 3.10 -2.14; Rh 1.29 -0.78 -4.35; Rh -2.70 3.06 -2.16; Rh -1.37 -3.90 -2.07; Rh -0.04 1.56 -4.35; Rh 3.98 -2.37 -0.11; Rh -1.38 -0.77 -4.36; Rh 4.01 0.78 -2.21; Rh 1.31 -3.89 -2.18; Rh -4.03 2.33 -0.05; Rh -4.07 0.75 -2.15; Si -0.05 3.72 2.83; Rh 3.86 -2.10 2.33; O -2.49 -1.46 4.14; Rh 2.64 1.55 -4.34; Rh 5.31 0.04 -0.02; Rh -0.04 -3.10 -4.32; Rh -2.71 1.54 -4.35; O -0.79 3.25 4.20; Rh -5.42 0.00 -0.05; O 0.71 -1.57 5.22; O 1.42 4.22 3.28; O -3.21 3.06 3.32; O 0.66 0.98 5.62; O -5.16 2.04 1.62; O 4.38 1.49 3.70; Rh 1.30 3.88 -4.30; Rh 4.00 -0.78 -4.35; Rh 2.65 -3.12 -4.35; Rh 5.35 -1.56 -2.20; Rh -2.72 -3.10 -4.35; Rh -4.06 -0.78 -4.35; Rh -1.37 3.88 -4.37; Si -2.29 2.98 4.71; O -2.48 1.52 5.32; Si -3.96 -1.42 4.77; Si -4.83 3.05 2.83; Rh -0.04 0.00 -6.55; O 5.91 -2.01 2.13; O 2.30 3.06 5.44; O -0.88 -3.68 5.57; Si -0.14 -2.44 6.30; Si 1.39 2.16 6.44; Rh 6.63 -2.22 0.06; Rh 2.64 0.00 -6.54; Rh 1.30 -2.33 -6.54; Rh 1.30 2.32 -6.55; Rh -1.39 -2.33 -6.54; Rh -1.39 2.33 -6.55; Rh -2.73 -0.01 -6.55; Rh -6.71 2.38 0.03; Rh -5.41 1.56 -4.37; O 4.98 -0.58 5.18; O -3.99 -0.48 6.09; O -1.32 -1.60 7.02; Si -3.30 0.89 6.57; O -5.62 2.56 4.13; O 4.01 -2.87 5.79; O 0.22 3.01 7.14; Rh 3.99 -2.34 -6.54; Si 4.54 -1.48 6.45; O 3.34 -0.77 7.27; Rh -4.08 2.32 -6.55; O 0.87 -2.94 7.46; O 2.36 1.62 7.59; O -2.30 0.66 7.81; Rh 5.33 0.00 -6.55; Si -1.51 -0.66 8.32; O -4.44 1.93 6.98; Rh -5.42 -0.01 -6.55; Si -7.10 2.11 4.61; O -0.03 -0.35 8.87; Rh 1.29 0.77 -8.75; Rh -1.39 0.77 -8.74; Rh -0.05 -1.56 -8.75; Si 3.16 0.44 8.34; Si -0.15 4.13 8.24; Rh 2.64 -1.56 -8.72; Rh -0.06 3.10 -8.74; Rh -2.74 -1.57 -8.76; O 5.80 -1.68 7.43; Rh 3.99 0.76 -8.73; Rh 6.68 -2.33 -6.54; Rh -1.40 -3.89 -8.72; Rh -2.75 3.09 -8.73; Rh 1.29 -3.88 -8.77; Rh -4.08 0.76 -8.75; Rh -6.77 2.32 -6.53; O -2.34 -1.32 9.54; O 2.36 -0.02 9.67; Si -4.93 2.92 8.15; O 3.03 -3.35 8.89; O 4.60 0.95 8.81; O -1.13 3.53 9.35; Si 0.88 -0.33 10.20; Rh 5.32 -1.57 -8.75; Si -3.86 -1.17 10.10; Si -2.58 3.49 10.05; Rh -0.04 1.57 -10.90; Rh -1.39 -0.79 -10.90; O -5.72 2.03 9.22; Rh 1.31 -0.77 -10.96; Rh -6.77 0.76 -8.75; Si 2.33 4.18 10.05; O 1.00 -1.72 11.07; O 0.15 0.73 11.24; O 2.16 2.73 10.74; Rh -2.76 1.56 -10.90; Rh -0.04 -3.09 -10.95; Rh 2.62 1.56 -10.97; O -2.63 2.16 10.94; Rh 3.97 -0.79 -10.89; Rh 1.28 3.88 -10.89; O -4.22 0.19 10.86; Rh 2.60 -3.10 -10.95; Rh -2.74 -3.09 -10.96; Rh -1.42 3.88 -10.98; Rh -4.09 -0.76 -10.97; O 3.98 -2.21 11.08; O -0.28 -4.05 11.31; O 7.87 -2.34 9.03; Rh -5.47 1.56 -10.96; O 5.35 -0.04 11.20; Rh -1.46 0.16 12.82; Rh -0.18 -2.12 12.81; Rh 2.53 -2.18 12.55; Rh 1.22 0.23 12.93; Rh -0.15 2.50 12.84; Rh 2.51 2.50 12.73; Rh -2.84 -2.19 12.83; Rh 3.91 0.16 12.81; Rh -2.86 2.42 12.86; Rh -4.21 0.18 12.82; Rh 5.18 -2.23 12.81; Rh -5.58 2.47 12.83; Rh 7.84 -2.17 12.85"}, "run_times": ["relaxations with the learned potential PET-MAD, which propose the guest's sites, 2 runs (108 to 160 atoms): 198 to 383 s each on 16 vCPUs (AMD EPYC).", "r²SCAN relaxation, 4 runs (108 to 109 atoms): 147 to 778 s each on 8 vCPUs (AMD EPYC, Intel Xeon).", "r²SCAN single point, with a search for lower electronic states, in the DFT code (108 atoms): 41 s on one H100.", "r²SCAN single point, with a search for lower electronic states, in the DFT code, 9 runs (108 to 160 atoms): 638 to 1,847 s each on 16 vCPUs (AMD EPYC, Intel Xeon, Intel Xeon 6975P-C).", "PBEsol stresses of the perfect crystal, for its lattice, in the DFT code (1 atoms): 6 s on 16 vCPUs (AMD EPYC).", "PBEsol single point, with a search for lower electronic states, in the DFT code, 2 runs (108 to 160 atoms): 192 to 544 s each on 16 vCPUs (AMD EPYC).", "PBEsol single point, with a search for lower electronic states, in the DFT code, 2 runs (108 to 160 atoms): 21 to 31 s each on one H200.", "RPBE stresses of the perfect crystal, for its lattice, in the DFT code (1 atoms): 5 s on 16 vCPUs (AMD EPYC).", "RPBE single point, with a search for lower electronic states, in the DFT code, 2 runs (108 to 160 atoms): 263 to 1,669 s each on 16 vCPUs (Intel Xeon).", "RPBE single point, with a search for lower electronic states, in the DFT code, 2 runs (108 to 160 atoms): 23 to 33 s each on one H200.", "r²SCAN relaxation (160 atoms): 20 s on one H200.", "r²SCAN relaxation, 8 runs (160 atoms): 276 to 644 s each on 16 vCPUs (AMD EPYC, Intel Xeon)."]}